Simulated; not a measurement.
{"formula": "La12In3Al", "space_group": "P4/mmm", "property": "plasma frequency and Fermi velocity", "method": {"name": "r²SCAN", "program": "The DFT code and BoltzTraP2 26.3.1", "known_error": "In our tests on 28 metals, its plasma frequencies missed the measured ones by 13% in the median and were mostly too high, most of all in the magnets Fe and FeSn, at 1.7 and 2.6 times the measured."}, "notes": ["BoltzTraP2 interpolated the bands from 5103 irreducible k-points. The sums over the Fermi surface are at 300 K, without spin–orbit coupling. The plasma frequency is Drude's, unscreened. All electrons are taken to have one mean free path λ, which isn't calculated. Correlations that make electrons heavier are left out.", "These are the figures of the magnetic order that is given, and can change much with that order."], "caution": "The crystal's structure or ground state is in some doubt; see the notes after the results.", "structure": {"cell": {"a": 5.056, "c": 20.231}, "sites": [["La", "1a", 0, 0, 0], ["La", "1b", 0, 0, 0.5], ["La", "2g", 0, 0, 0.2532], ["La", "4i", 0, 0.5, 0.1262], ["La", "4i", 0, 0.5, 0.379], ["In", "1c", 0.5, 0.5, 0], ["In", "2h", 0.5, 0.5, 0.2517], ["Al", "1d", 0.5, 0.5, 0.5]], "relaxed_in": "r²SCAN", "starting_structure": "a calculated one from the Alexandria database"}, "values": {"plasma_frequency_eV": 3.31, "rms_fermi_velocity_1e5_m_per_s": 3.22, "resistivity_times_mean_free_path_1e-16_ohm_m2": 16.0, "lowest_plasma_frequency_eV": 3.19, "highest_plasma_frequency_eV": 3.37, "resistivity_times_mean_free_path_along_best_axis_1e-16_ohm_m2": 15.3, "resistivity_times_mean_free_path_along_worst_axis_1e-16_ohm_m2": 17.7, "spin_polarisation_of_current_percent": -3}, "ground_state": {"method": "r²SCAN", "program": "dft", "energy_above_hull_meV_per_atom": 15, "magnetic_order": "ferromagnetic", "kind_of_order_is_decided_in_this_method": false}, "notes_on_the_results": {"notes": ["The plasma frequency is 3.37 eV in the ab plane and 3.19 along c, with a root mean square of 3.31.", "The resistivity times λ is 15.3 × 10⁻¹⁶ Ω m² in the ab plane and 17.7 along c, with a harmonic mean of 16.0.", "The mean plasma frequency is 2.31 eV for the majority spin and 2.38 eV for the minority spin, which add in squares. In these sums the two spins have 0.77 and 0.54 states per eV and atom, with root-mean-square velocities of 2.93 and 3.60 × 10⁵ m/s. With one relaxation time, the current's spin polarisation is 3%, in favour of the minority spin.", "The remaining notes are on the crystal's structure and ground state.", "The magnetic order is undecided, since the lowest states are too close to rank with confidence. DFT often gives a metal weak moments that the real one lacks, so this one's may not be real."]}, "run_times": {"this_property": ["r²SCAN single point with band energies, 23 runs (16 atoms, 484 k-points, spin-polarised): from 94 s (bands at 30 k-points) to 4.8 min (bands at 320 k-points) on 16 vCPUs, summing to 72 min.", "BoltzTraP2, band interpolation and Boltzmann transport, 6 runs (16 atoms): from 6 s (30 bands, 30 irreducible k-points) to 47 s (32 bands, 1,890 irreducible k-points) on 4 vCPUs (AMD EPYC), summing to 88 s.", "BoltzTraP2, band interpolation and Boltzmann transport (16 atoms, 32 bands, 5,103 irreducible k-points): 3.5 min on 32 vCPUs (AMD EPYC).", "Together these used 21 vCPU-hours."]}}